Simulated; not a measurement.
{"formula": "CsGdZnO3", "space_group": "Cmcm", "property": "band gap", "method": {"name": "HSE06, without phonons or spin–orbit coupling", "program": "dft", "known_error": "In our tests on crystals other than halides to which it gave 4 to 6 eV, HSE06 missed 14 measured band gaps by 0.4 eV on average, nearly always too narrow, and 28 edges of absorption by as much, either way."}, "notes": ["Whether the gap is direct is judged in the zone of the magnetic cell, which is twice as large as the crystal's primitive cell and folds its bands.", "HSE06 with spin–orbit coupling isn't set up here for magnets.", "The remaining notes are on the crystal's structure and ground state.", "r²SCAN can choose the wrong magnetic order, or give one to a crystal that really has none."], "structure": {"cell": {"a": 3.607, "b": 13.329, "c": 9.272}, "sites": [["Cs", "4c", 0, 0.2726, 0.25], ["Gd", "4a", 0, 0, 0], ["Zn", "4c", 0, 0.5498, 0.25], ["O", "4c", 0, 0.9687, 0.25], ["O", "8f", 0, 0.3967, 0.5597]], "relaxed_in": "r²SCAN", "starting_structure": "a calculated one, made by putting other elements into a structure from the Materials Project or the Crystallography Open Database and relaxing it with the learned potential PET-OMat"}, "values": {"band_gap_eV": 4.38, "gap_type": "indirect", "least_direct_gap_eV": 4.52, "band_gap_with_spin_orbit_eV": null}, "ground_state": {"method": "r²SCAN", "program": "dft", "energy_above_hull_meV_per_atom": 22, "band_gap_eV": 3.31, "magnetic_order": "antiferromagnetic"}, "run_times": {"this_property": ["HSE06 single point with band energies (24 atoms, 12 k-points, bands at 6 k-points, spin-polarised): 31 s on 16 vCPUs (AMD EPYC)."]}}